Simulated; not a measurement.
{"formula": "RhSn", "space_group": "P2_13", "property": "phonon-limited electrical resistivity", "method": {"name": "Harmonic phonons and their coupling to the electrons by linear response in r²SCAN, without spin–orbit coupling, and then the Boltzmann equation, whose result our own script scales to the converged plasma energy", "program": "dft", "known_error": "In our tests it gave 0.35 to 1.6 times the measured resistivities of 37 compounds, and typically 0.85 times."}, "notes": ["The mesh of phonons stands for a supercell 15 Å wide. The electrons' smearing of 0.4 eV, with which the phonons were calculated, can hide a weak charge-density wave. For the sums over the Fermi surface, the phonons and their coupling were interpolated onto a much denser mesh.", "The wire is a square one along an edge of the cubic cell, whose walls scatter every electron diffusely. Wires in other directions may differ: in our two tests on cubic metals, they gave up to 7% more in NiAl, and about twice as much in ReO₃.", "In our tests on 20 superconductors, λ in r²SCAN was typically 1.5 times the value inferred from experiment.", "The remaining notes are on the crystal's structure and ground state.", "A real form can lie above another if it is made at high pressure or temperature. DFT can also misrank two forms, as r²SCAN puts rutile above anatase, and hcp Co above bcc."], "caution": "Some of these results are doubtful; see the notes after them.", "structure": {"cell": {"a": 5.154}, "sites": [["Rh", "4a", 0.1054, 0.1054, 0.1054], ["Sn", "4a", 0.4101, 0.4101, 0.4101]], "relaxed_in": "r²SCAN", "starting_structure": "a measured one from the Crystallography Open Database"}, "values": {"resistivity_300K_microohm_cm": 48, "resistivity_rise_300K_percent_per_K": 0.35, "resistivity_77K_microohm_cm": 8.3, "resistivity_of_8nm_wire_along_best_of_three_axes_300K_microohm_cm": 110, "current_weighted_mean_free_path_300K_nm": 11, "drude_lifetime_300K_fs": 28, "electronic_thermal_conductivity_by_wiedemann_franz_300K_W_per_m_K": 15, "plasma_energy_eV": 1.9, "root_mean_square_fermi_speed_1e6_m_per_s": 0.32, "states_of_both_spins_at_fermi_level_per_eV_per_atom": 0.23, "electron_phonon_coupling_lambda": 0.15, "transport_electron_phonon_coupling": 0.15, "phonon_energy_below_which_half_of_the_transport_coupling_lies_meV": 14, "phonon_energy_below_which_half_of_the_resistivity_at_77K_lies_meV": 13}, "ground_state": {"method": "r²SCAN", "program": "dft", "energy_above_hull_meV_per_atom": 27, "magnetic_order": "none"}, "notes_on_the_results": {"notes": ["In μΩ cm, the resistivity is 1207 times the transport coupling, λ_tr, over the square of the plasma energy in eV, times 0.97 for how fully 300 K excites the phonons, and times 0.96 for the rest: the current favours the states that scatter least, and the bands change within kT of the Fermi level. The rise with temperature and the value at 77 K are by Ziman's formula, which at 77 K lay 10 to 80% above the full Boltzmann equation in our tests.", "The mean free path isn't scaled to the converged plasma energy, and its convergence with the mesh for the Fermi surface wasn't checked. With an eighth of the points on the mesh for the Fermi surface, the resistivity comes out 1% lower, and the wire's differs by 1%. The full mesh's density of states is within 3% of the converged one. The phonons' own mesh wasn't refined. The phonons were calculated directly at none of the wavevectors that would double the primitive cell, so an instability there could be missed.", "The remaining notes are on the crystal's structure and ground state.", "The crystal lies 27 meV per atom above another structure of this formula, one built by analogy with a form of RhGe, in space group Pnma."]}, "run_times": {"this_property": ["r²SCAN single point, 2 runs (8 atoms): 3 s (5×5×5 k-mesh) and 9 s (686 k-points) on 4 vCPUs.", "r²SCAN relaxation (8 atoms, 250 k-points, 2 steps): 10 s on 4 vCPUs (Intel Xeon 6975P-C).", "r²SCAN DFPT electron–phonon coupling with its ground state, Boltzmann resistivity and Eliashberg equations (8 atoms, 6×6×6 k-mesh, 3×3×3 q-mesh, 16×16×16 fine k- and q-mesh): 8.0 min on 60 vCPUs (Intel Xeon).", "Together these used 8.1 vCPU-hours."]}}